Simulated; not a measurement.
{"formula": "InGeMoO6", "space_group": "P4_2nm", "property": "orbital make-up of the electronic states", "method": {"name": "r²SCAN+U (U = 2.7 eV on Mo), with Löwdin's projections of the states", "program": "our DFT code", "known_error": "In our tests on eleven compounds of Cr to Ni, VASP's U, which acts on other orbitals than our DFT code's, gave the d states 1 to 9 points more of the valence edge, in one made the lowest empty state another band's, and moved the d states' centre up by up to 0.4 eV and the anion's p down by up to 0.6 in the five where those were compared, while another choice of orbitals often changes a share by 10 to 60% of itself."}, "notes": ["Our DFT code projects the states on free atoms' orbitals, made orthogonal by Löwdin's method, and our own script averages over energy, so counts and shares are approximate.", "A shell's centre is the mean energy of the middle 80% of its filled states, over all its element's atoms, and its marks are the means around their 10% and 90% points. Its count includes its share of the bonds, so a formally empty shell has one too.", "What a shell has below the lowest energy that is counted, as in the 2s bands of N, O and F, is left out, so its count can be short.", "Energies are from the valence-band top, and states are counted down to −12 eV, or −17 for In 5s and Ge 4s. A shell may have gaps between its marks, so its centre is a mean and needn't be a level. Weight in a distant band can pull a mark far out, and the centre too.", "The U lowers the filled states of the shell that it acts on and raises the empty ones, so these figures depend on its size.", "The shares of the highest filled and the lowest empty state are means over any states that are degenerate with them. Those within 0.3 eV can differ, since a flatter band nearby can outweigh that state.", "The rest of the states lies in shells that aren't named, such as most elements' outer s, or in no orbital, as between the atoms. Most metals' empty p shells aren't projected on, so their neighbours' counts and shares take in part of that weight.", "These states are calculated without spin–orbit coupling, which would split In 5p.", "The remaining notes are on the crystal's structure and ground state.", "The gap in r²SCAN+U may be too narrow, but a U on Mo or W can also open a gap in a crystal that is really a metal.", "r²SCAN+U can choose the wrong magnetic order, or give one to a crystal that really has none.", "A U can give moments to a compound with one d electron that really has none, as it does the metal SrVO₃, and VO₂, whose ions really pair."], "caution": "The crystal's structure or ground state is in some doubt; see the notes after the results.", "values": {"filled_shells": {"In 5s": {"electrons_per_atom": 0.5, "centre_eV": -5.63, "lower_mark_eV": -7.5, "upper_mark_eV": -2.2}, "In 5p": {"electrons_per_atom": 0.7, "centre_eV": -4.16, "lower_mark_eV": -6.3, "upper_mark_eV": -1.9}, "Ge 4s": {"electrons_per_atom": 0.6, "centre_eV": -8.12, "lower_mark_eV": -8.7, "upper_mark_eV": -4.7}, "Ge 4p": {"electrons_per_atom": 0.9, "centre_eV": -5.18, "lower_mark_eV": -6.6, "upper_mark_eV": -2.9}, "Mo 4d": {"electrons_per_atom": 3.5, "centre_eV": -3.98, "lower_mark_eV": -6.6, "upper_mark_eV": -0.5}, "O 2p": {"electrons_per_atom": 4.9, "centre_eV": -3.13, "lower_mark_eV": -6.3, "upper_mark_eV": -1.0}}, "shares_within_0.3_eV_of_the_valence_band_top_percent": {"Mo 4d": 46, "O 2p": 45, "In 5s": 2, "Ge 4s": 1, "Ge 4p": 1, "In 5p": 1, "the rest": 3}, "shares_within_0.3_eV_of_the_conduction_band_bottom_percent": {"Mo 4d": 63, "O 2p": 27, "In 5s": 2, "Ge 4p": 2, "In 5p": 2, "Ge 4s": 1, "the rest": 4}, "shares_of_the_highest_filled_state_percent": {"O 2p": 50, "Mo 4d": 42, "In 5s": 2, "Ge 4s": 2, "Ge 4p": 1, "the rest": 3}, "shares_of_the_lowest_empty_state_percent": {"Mo 4d": 65, "O 2p": 22, "In 5s": 3, "In 5p": 3, "Ge 4p": 2, "Ge 4s": 1, "the rest": 4}}, "structure": {"cell": {"a": 4.61, "c": 9.335}, "sites": [["In", "2a", 0, 0, 0], ["Ge", "2a", 0, 0, 0.3349], ["Mo", "2a", 0, 0, 0.666], ["O", "4c", 0.1802, 0.1802, 0.4969], ["O", "4c", 0.2055, 0.2055, 0.1849], ["O", "4c", 0.213, 0.213, 0.8251]], "relaxed_in": "r²SCAN+U (U = 2.7 eV on Mo)", "starting_structure": "a calculated one from the Alexandria database"}, "ground_state": {"method": "r²SCAN+U", "program": "our DFT code", "energy_above_hull_meV_per_atom": 43, "magnetic_order": "antiferromagnetic"}, "notes_on_the_results": {"notes": ["The remaining notes are on the crystal's structure and ground state.", "The electrons with a U may settle in several states, and this is the lowest that a search found in this cell."]}, "run_times": {"this_property": ["Our DFT code, r²SCAN+U single point with density of states (18 atoms, 108 k-points, 864-point k-mesh for the density of states, spin-polarised): 81 s on 16 vCPUs (AMD EPYC)."]}}